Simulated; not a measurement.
{"formula": "CaMn(SO4)2", "space_group": "P-3m1", "property": "electric field gradients and quadrupole couplings", "method": {"name": "r²SCAN+U (U = 1.7 eV on Mn)", "program": "dft", "known_error": "In our tests on 74 crystals, none a known magnet or with a U, 83 quadrupole couplings lay typically 10% from the measured ones, but small ones can be far off, and in four salts with nearly degenerate d orbitals Fe's Mössbauer splittings were mostly 1.6 to 3 times too large."}, "notes": ["The gradients are for atoms at rest. Vzz is the tensor's principal value of largest size. A coupling is the size of eQVzz/h, for the isotope's tabulated quadrupole moment Q (Stone, IAEA, INDC(NDS)-0833, 2021). A site's number counts its element's sites in the structure's order.", "The gradients are those of the magnetic state, whose order, uneven filling of the orbitals or slight distortion can give a site a gradient or an asymmetry that the structure's symmetry forbids. Where it makes a site's atoms differ, the largest is given. An NQR line leaves out the hyperfine field of that order, which would split it.", "The remaining notes are on the crystal's structure and ground state.", "In our tests on oxides of divalent Mn or Ni, the gap in r²SCAN with a U was mostly too narrow, by up to 1.8 eV.", "r²SCAN+U can choose the wrong magnetic order, or give one to a crystal that really has none."], "structure": {"cell": {"a": 5.148, "c": 6.804}, "sites": [["Ca", "1a", 0, 0, 0], ["Mn", "1b", 0, 0, 0.5], ["S", "2d", "1/3", "2/3", 0.2119], ["O", "2d", "1/3", "2/3", -0.0033], ["O", "6i", 0.1764, 0.8236, 0.2835]], "relaxed_in": "r²SCAN+U (U = 1.7 eV on Mn)", "starting_structure": "a calculated one from the Alexandria database"}, "values": {"sites": {"Ca": {"Vzz_1e21_V_per_m2": -3.57, "asymmetry": 0.0, "isotope": "43Ca", "quadrupole_coupling_size_MHz": 3.52, "highest_NQR_line_MHz": 0.755}, "Mn": {"Vzz_1e21_V_per_m2": -1.83, "asymmetry": 0.0, "Vzz_axis": "along c", "isotope": "55Mn", "quadrupole_coupling_size_MHz": 14.6, "highest_NQR_line_MHz": 4.38}, "S": {"Vzz_1e21_V_per_m2": -1.9, "asymmetry": 0.01, "isotope": "33S", "quadrupole_coupling_size_MHz": 3.19, "highest_NQR_line_MHz": 1.59}, "O1": {"Vzz_1e21_V_per_m2": 12.8, "asymmetry": 0.0, "isotope": "17O", "quadrupole_coupling_size_MHz": 7.93, "highest_NQR_line_MHz": 2.38}, "O2": {"Vzz_1e21_V_per_m2": 14.1, "asymmetry": 0.21, "isotope": "17O", "quadrupole_coupling_size_MHz": 8.74, "highest_NQR_line_MHz": 2.6}}}, "ground_state": {"method": "r²SCAN+U", "program": "dft", "energy_above_hull_meV_per_atom": 51, "magnetic_order": "antiferromagnetic"}, "notes_on_the_results": {"notes": ["By Löwdin's projections, Mn's d orbitals hold 5.17 electrons, and dxy + dx²−y² − (dxz + dyz)/2 − dz² is 0.00, with z along the axis of Vzz. These counts move charge from anions to cations, so they compare only between sites with like neighbours, and to about 0.03 electron. A positive imbalance makes Vzz more positive, but uneven p orbitals, which aren't counted, often outweigh it."]}, "run_times": {"this_property": ["r²SCAN+U single point with electric field gradients (24 atoms, 144 k-points, spin-polarised): 30 s on 16 vCPUs (AMD EPYC).", "r²SCAN+U single point (24 atoms, 144 k-points, spin-polarised): 36 s on 16 vCPUs (AMD EPYC).", "Together these used 18 vCPU-minutes."]}}